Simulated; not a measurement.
{"formula": "FeP2", "space_group": "Pnnm", "property": "point defect", "of": {"defect": "Fe vacancy"}, "method": {"name": "HSE06 supercell at one k-point, with the atoms held where r²SCAN left them after a search in PBEsol, and corrected for its size", "program": "VASP 6.6.1, with our DFT code for the band gap and the permittivities, and pydefect 0.10.1 for the correction"}, "notes": ["Charges from +2 to −2 were calculated, in a supercell of 72 atoms whose images lie 9.9 Å apart. There, at one mean-value k-point, away from Γ, VASP relaxed 13 defect structures with PBEsol, and then, with r²SCAN, the best at each charge that the defect held. A relaxation stops, often at its first step in the second functional, once it is predicted to gain under 4 meV more in the first or 8 meV in the second, and that gain is counted. One that runs out of steps may have up to 50 meV left. The size correction (after Kumagai and Oba) uses a static permittivity of 27 to 37 by axis.", "HSE06 may make the gap of a non-magnetic compound of Fe far too wide, as it does pyrite's by over 1 eV, so levels may lie nearer one edge or both than is given."], "caution": "Some of these results are doubtful; see the notes after them.", "values": {"host_band_gap_eV": 1.57}, "structure": {"cell": {"a": 4.928, "b": 5.633, "c": 2.718}, "sites": [["Fe", "2a", 0, 0, 0], ["P", "4g", 0.1713, 0.3692, 0]], "relaxed_in": "r²SCAN", "starting_structure": "a calculated one from the Materials Project"}, "ground_state": {"method": "r²SCAN", "program": "our DFT code", "energy_above_hull_meV_per_atom": 0, "magnetic_order": "none"}, "notes_on_the_results": {"notes": ["VASP then ran HSE06 on five of the defect's structures and on the perfect cell, with the atoms held. Those are the states that were stable in r²SCAN or might become so, and the hybrid hasn't tested any other charge. The valence-band top is the perfect cell's highest level, moved by r²SCAN's step from its k-point to the true top, and the gap of 1.6 eV is HSE06's by our DFT code.", "As the Fermi level rises through the gap, the defect's charge seems to go from +1 to −1. (+1/−1) isn't settled: at a charge of 0, a further electron may well be held like the one before it, but this method can't show by how much. Whatever that state's energy, the charges +1 and −1 cross 1.45 eV above the valence-band top and 0.12 eV below the conduction-band bottom, so the donor level is at least that deep. The charge of −1 may not be stable at all, since the state at a charge of 0 may lie lower.", "Counting from the valence-band top, the study from r²SCAN's energies, in the same gap, has (+2/+1) at 0.50 eV; (+1/0) at 0.67 eV; (0/−1) at 1.26 eV. Not all of that study's levels are settled.", "At a charge of −1, with one unpaired electron, its 6 nearest P (at first 2.24 Å away) move by up to 0.1 Å outwards and 0.1 Å inwards, and its 2 nearest Fe (at first 2.72 Å away) move by under 0.05 Å on average. At a charge of +1, with one unpaired electron, its 6 nearest P (at first 2.24 Å away) move by up to 0.2 Å outwards and 0.1 Å inwards, and its 2 nearest Fe (at first 2.72 Å away) move by under 0.05 Å on average.", "At a charge of +1 and −1 the host's own atoms have taken moments in the hybrid, which the runs without spin lack. That can make it far too stable, so these levels and energies can't be trusted. This method has missed carriers that trap themselves on low-spin Co in its oxides, so it may miss one on Fe here, and a level near a band edge may in truth be deeper.", "These further numbers aren't settled. By HSE06's own states, at +2, +1, 0, −1 and −2, (+1/0) lies 0.27 eV inside the conduction band.", "The study in r²SCAN has these doubts, which the hybrid hasn't tested. Two or more of the vacancy's holes can bond the anions around it in many ways, and the search began from few of those. In our tests on cations' vacancies a wider one lowered some states by over 1 eV, and changed the stable charges of 25 of 38, mostly by adding a positive one low in the gap. So at the charges that hold that many holes the energy may be too high, and a stable charge or a level may be missing or wrong.", "The remaining notes are on the crystal's structure and ground state.", "At its size, the gap in r²SCAN is typically 20 to 40% too narrow, by our tests, and can be under half the real one."], "on_the_method": {"known_error": "This sort of defect wasn't checked systematically, but donors' levels deeper than 0.1 eV were 0.3 eV from measured ones on average, and anion vacancies' 0.5 eV."}}, "run_times": {"this_property": ["Our DFT code, r²SCAN single point (6 atoms, 108 k-points): 5 s on 4 vCPUs (AMD EPYC).", "Our DFT code, HSE06 single point with band energies (6 atoms, 250 k-points, bands at 5 k-points): 66 s on 16 vCPUs (AMD EPYC).", "Our DFT code, r²SCAN single point with band energies (6 atoms, 270 k-points, bands at 4 k-points): 5 s on 4 vCPUs (AMD EPYC).", "Our DFT code, r²SCAN DFPT Γ-point phonons, permittivity and Born charges with their ground state (6 atoms, 320 k-points, further k-points of its own for the field's response): 24 s on 16 vCPUs (AMD EPYC).", "pydefect, finite-size charge corrections, 19 runs: 2 to 4 s each on 4 vCPUs (AMD EPYC), summing to 53 s.", "Its runs, timed or not, include those on the perfect crystal, and the semilocal search for the defect's structures."]}}